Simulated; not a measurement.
{"formula": "Rb2Cu(SO4)2·6H2O", "space_group": "P2_1/c", "property": "band gap", "method": {"name": "HSE06, without phonons or spin–orbit coupling", "program": "dft", "known_error": "In our tests on nine magnetic oxides of copper, HSE06's gap was always wider than the measured one, by 1.4 eV on average."}, "notes": ["Excitations within a partly filled d shell can absorb light far below this gap.", "Coordinates of k are in the reciprocal axes of the conventional cell.", "The remaining notes are on the crystal's structure and ground state.", "r²SCAN can choose the wrong magnetic order, or give one to a crystal that really has none."], "caution": "The crystal's structure or ground state is in some doubt; see the notes after the results.", "values": {"band_gap_eV": 4.54, "gap_type": "direct", "valence_top_at": "Γ", "conduction_bottom_at": "Γ", "least_direct_gap_eV": 4.54, "sizes_of_the_largest_moments_within_atomic_spheres_μB": {"Cu": 0.81}}, "structure": {"cell": {"a": 6.213, "b": 12.296, "c": 9.231, "beta": 105.08}, "sites": [["Rb", "4e", 0.3484, 0.1509, 0.6178], ["Cu", "2a", 0, 0, 0], ["H", "4e", 0.009, 0.6921, 0.6719], ["H", "4e", 0.0765, 0.6016, 0.793], ["H", "4e", 0.0821, 0.1235, 0.2303], ["H", "4e", 0.3101, 0.6398, 0.5338], ["H", "4e", 0.3137, 0.0909, 0.1972], ["H", "4e", 0.3266, 0.5597, 0.4035], ["S", "4e", 0.274, 0.6377, 0.1117], ["O", "4e", 0.0262, 0.1177, 0.8046], ["O", "4e", 0.0548, 0.6681, 0.1366], ["O", "4e", 0.1576, 0.1117, 0.1503], ["O", "4e", 0.2432, 0.5728, 0.9736], ["O", "4e", 0.287, 0.5634, 0.5003], ["O", "4e", 0.4015, 0.5712, 0.241], ["O", "4e", 0.4042, 0.7373, 0.1022]], "relaxed_in": "r²SCAN", "starting_structure": "a calculated one from the Materials Project"}, "ground_state": {"method": "r²SCAN", "program": "dft", "energy_above_hull_meV_per_atom": 0, "band_gap_eV": 1.47, "magnetic_order": "ferromagnetic", "kind_of_order_is_decided_in_this_method": false}, "notes_on_the_results": {"notes": ["Both edges belong to the minority spin.", "The valence bands are as high at the zone-boundary point k = (0.5, 0, 0), to within 0.01 eV.", "The remaining notes are on the crystal's structure and ground state.", "The magnetic order is undecided, since the lowest states are too close to rank with confidence."]}, "run_times": {"this_property": ["HSE06 single point with band energies (62 atoms, 12 k-points, bands at 7 k-points, spin-polarised): 1.7 min on 32 vCPUs (Intel Xeon)."]}}